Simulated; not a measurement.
{"film": "amorphous In–Ga–Zn oxide (In:Ga:Zn = 1:1:2)", "defect": "a proton", "series": "Protons in whole cells of amorphous In–Ga–Zn oxides, from film to film", "method": "Plane-wave PAW DFT in our DFT code, at the one k-point (¼, ¼, ¼) and at the film's own fixed lattice. r²SCAN found the structures, with the middle of a smooth cutoff at 330 eV in the searches and then at 540 eV. HSE06, DD-PBE0 and HISS are single points at those structures, at 510 eV. DD-PBE0 has 1/ε∞ = 0.28 of exact exchange, by the film's calculated ε∞, and HISS is a double range-separated hybrid. An even number of electrons was relaxed without spin, and then tested for a lower magnetic state in r²SCAN, but not in the hybrids. \"HSE06, relaxed\" has each structure converged again in HSE06. The search alone was at the k-point (½, ½, ½). A site is named by the metals about its O in the perfect film. The proton was relaxed from three starts on every O, and from more on the lower ones, with no anneal of the film. The hydride was relaxed in holes throughout the cell, and again about the lowest. A minimum or a hop wasn't kept if its atoms that move over 0.5 Å are 20 or more, and form a chain across the cell, and so join their own images. A glass can relax for good when it's disturbed. So at low or limiting minima the defect was undone and the film relaxed, and any gain of over 0.05 eV was added back there, and at each minimum that is nearer to that film than to the first. That test can miss a gain, so a low site may still owe some of its depth to one. It can also find a gain that a form hadn't taken, which puts that form too high. H⁻ was also searched at a few single sites of the same cell, at (¼, ¼, ¼) and with its hops. The lowest of those forms count too where, after tests for a chain and for a gain, they lie clearly under the others in r²SCAN or in a hybrid's single point. At −1, H was also searched throughout the cell as a hydroxyl beside two electrons that metals trap, mostly by drawing two metals together as the O between them made way. That search was at (¼, ¼, ¼), and passed over any form whose undoing left the glass itself lower. Each such form has its own correction for images. It had no hops, so how fast it arises is unknown. Hops between those minima were then tried in rounds, the likeliest to carry the flow first, by nudged elastic bands or from guessed saddles, and each saddle was converged and relaxed down both sides. It gets the lesser of their gains, and lies no lower than either. A converged elastic band also joins its own ends, at its top, and a low one that failed to was run longer, with twice the images. A band can step over a narrow saddle or a gain, or pass through a minimum or a hop that spans the cell, and so may join its ends too low. The search paired only minima whose O lie within 3.5 Å in the perfect film, and tried at most two hops between two O. But the film can shift two O together, so a last stage also allowed pairs whose O lie further apart, and any hop that was guessed to be low. It tried those that were likely to lower the way across, in up to six rounds. The long-range barrier is the top of the lowest way that was found from a site to its own periodic image, over the cell's lowest site, without the zero-point energy. The diffusivity D is that of one defect in equilibrium on the whole periodic network, as the mean of three axes. The search aims at the lowest way in any direction, so D is often that of one channel, which repeats from cell to cell. Rates are from harmonic transition-state theory with quantum modes and no thermal expansion, times Skodje and Truhlar's tunnelling factor for a parabolic barrier. A prefactor is one saddle's rate divided by exp(−barrier/kT), so it includes the zero-point energy, which the barrier leaves out. Every method's rate has r²SCAN's prefactor, in which any other mode within 15 cm⁻¹ of zero counts as 15. The modes are the whole cell's, at the search's settings. A site's share of the time includes its vibrations' free energy, and a rate from the lowest site counts only for that site's share. Only the sites and saddles that matter most were converged at 540 eV, and have their own hybrids and modes. The rest keep the search's energies, moved as those moved on average, though a hybrid can reorder them by a few tenths of an eV. A linear fit of ours, of the hybrids' energies to interatomic distances, then picked any further minima of charge +1 that a hybrid might put under the lowest, and up to three of those were converged too. One was passed over if it lay in another relaxed film, or if its own or a neighbour's undoing showed a gain in r²SCAN, or by that fit one of over half its depth in a hybrid. No value is the fit's. It also picked saddles to converge, where their assumed heights made a hybrid's way across seem too low or too high. A step's free energy is never taken as lower than that of either end. Where unconverged minima more than halved D in that way, the weightiest were converged too. A missed hop would make D too low, and a missed deeper site too high. A real film also has rarer and deeper sites than one cell, and other defects that trap, so fewer defects should move more slowly there. A formation energy has the Fermi level at the same method's conduction edge, with the atoms at rest, counts O from ½O₂ and H from ½H₂, and has Kumagai and Oba's correction for a charge's images, as the mean over the cell's converged structures at that charge. The level is the Fermi level at which the lowest forms that were found at the two charges tie, wherever they lie in the cell. It's counted from that edge, so one in the gap is negative. D at the edge is for the Fermi level at the conduction edge, if the proton freely becomes the cell's lowest hydride or, where that was searched, its lowest hydroxyl beside two trapped electrons, which are assumed not to move. It counts H's own three modes in each. A hydride can in fact hop, which may raise it by several decades where the (+1/−1) level is in the gap, while a lower form at −1 would lower it. In, Ga and Zn count as bonded to O within 2.65, 2.35 and 2.5 Å, and to H within 2.45, 2.2 and 2.25. A bond to O is broken or made if it passes that by 0.15 Å on both sides.", "film's_making": "The film is modelled by 8 cubic, periodic and stoichiometric cells of 162 atoms, with no surface and no hydrogen of their own. A learned potential cooled each from a melt, at 30 K/ps from 1,900 to 700 K, at no pressure. Most compositions were cooled more slowly, but those like this one then tend to crystallise. r²SCAN relaxed the cells to zero pressure, though a cube keeps a shear stress of about 1 GPa, and aged them: it put a vacancy (neutral, and +2) or a proton at each O, or a hydride beside each metal atom, relaxed, undid that and relaxed again, and kept any form that was over 0.04 eV lower with no O–O or metal–metal bond. A wider search can still find lower ones. A sputtered or ALD film isn't made so, and its structure may differ.", "known_errors": "In six cells of different compositions, r²SCAN's search went on with more starts at every O and about 70% more hops, but within its limits on which minima it pairs. That moved the barrier by at most 0.04 eV (3%), and D at 300 °C by at most 0.4 of a decade. An anneal by a learned potential, of 32 ps at up to 900 K, then led to a deeper site in two, by 0.12 and 0.18 eV (9 and 15% of the barrier, and about a decade in D), or in all six, by up to 0.5, if changes that span the cell count. In 14 cells the lowest site and the two weightiest saddles were converged again in a cell eight times as large, in r²SCAN at the lower cutoff and with no new search. The heights of 27 saddles moved by 0.12 eV (root mean square; 9% of the mean barrier), and by up to 0.3, while 1 didn't converge. None of those cells was of lowered density. Some of a site's depth in a hybrid may be a gain of the film's that r²SCAN lacks. The remaining tests were of single hops in such films. At the full cutoff and with opposite finite differences, 12 hops' r²SCAN prefactors moved by 0.08 of a decade (root mean square; 20%), but the harmonic approximation itself wasn't tested. At the same structures, 31 r²SCAN barriers differed in VASP by 0.05 eV (root mean square; 6%). Against the RPA at the same structures, 36 barriers of defects with H were on average 12% lower in r²SCAN, and 7 to 8% in HSE06 and DD-PBE0, while HISS's scattered by 12%. For 24 of bare vacancies, the root mean square difference was 5% in HSE06 and DD-PBE0, 10% in r²SCAN and 14% in HISS.", "lab_check": "For H⁺ in crystalline In₂O₃, HSE06's diffusivity at 450 °C was 6 times the measured one, within our bar of 30 times, but its activation energy was 44% (0.21 eV) too high, which misses our bar of 25%. In amorphous InGaZnO₄, HSE06's diffusivity (a geometric mean of eight cells) was off from four measured ones by a factor of 12 (from the logarithms' root mean square), within the bar of 30, being about 12 times too low at 100 °C and 19 times too high at 400. Its activation energy was 54% (0.44 eV) over the slope through those four, which misses the bar of 25%, and the other methods' were 46 to 68% over. The search was widened after the first comparison, in which HSE06 had a factor of 14 and 61%. The four are from one study, by way of a later paper's figure, of films rich in H whose ratio we took to be 1:1:1, and don't lie on one line: deuterium's slope up to 200 °C is 0.89 eV, and H's from 300 °C is 1.29. In crystalline ZnO, where we set no bar as measured slopes disagree, HSE06's diffusivity at 300 °C was about 85 times two measured ones, which traps may lower. Models of films' anneals and transistors' drift that were built on like calculations have missed their tests against measurements.", "cell": {"name": "cell 1", "atoms": "In18 Ga18 Zn36 O90", "side_Å": 12.81, "film's_density_g/cm³": 5.67, "defects_per_cm³": "5e+20"}, "search": "409 relaxations and 418 tried hops (24 of them in the last stage) gave 449 minima and 314 saddles that were kept. Of those, 9 sites and 16 tops were converged at 540 eV and kept, which in r²SCAN at 300 °C have 95% of the defect's time and 68% of the resistance. The main ones are given.", "lowest_sites": [{"site": "O 77 (InZn3)", "hydrogen": [{"nearest_O_Å": 0.984, "next_O_Å": 1.78, "between_those_O_Å": 2.7, "nearest_O's_metals": "Zn at 1.92 Å (4 O), Zn at 2.01 Å (4 O), In at 2.51 Å (6 O)", "Bader_charge_e": 0.62}], "film's_change": {"furthest_move": "Zn by 1.17 Å", "move_over_0.5_Å": "2 Zn and 7 O", "bonds_broken": "1 In–O and 3 Zn–O", "bonds_made": "2 In–O and 3 Zn–O"}, "over_the_lowest_eV": {"r²SCAN": 0.0, "HSE06": 0.0, "DD-PBE0": 0.0, "HISS": 0.07, "HSE06, relaxed": 0.0}, "share_of_the_defect's_time_in_r²SCAN": {"100 °C": "89%", "400 °C": "17%"}, "notes": ["This site came from another search of the cell, after the anneal that the known errors mention, and was added once this one had ended. No hop from it or form at −1 about it was tried here, so the long-range barrier and D hold only once it's in equilibrium with the other sites. The lowest way out of it that a search at a single site found was 1.15 eV high in r²SCAN.", "With this form undone and the film converged, the film gains −0.02 eV in r²SCAN, 0.01 eV in HSE06, 0.02 eV in DD-PBE0 and 0.07 eV in HISS. Only a gain in the search's r²SCAN is added back."]}, {"site": "O 160 (InZn2)", "hydrogen": [{"nearest_O_Å": 0.986, "next_O_Å": 1.75, "between_those_O_Å": 2.72, "nearest_O's_metals": "Zn at 1.97 Å (4 O), In at 2.13 Å (6 O)", "Bader_charge_e": 0.61}], "film's_change": {"furthest_move": "Zn by 2.00 Å", "move_over_0.5_Å": "3 Zn, 8 O and 1 In", "bonds_broken": "5 Zn–O", "bonds_made": "2 In–O, 1 Ga–O and 5 Zn–O"}, "over_the_lowest_eV": {"r²SCAN": 0.17, "HSE06": 0.09, "DD-PBE0": 0.06, "HISS": 0.0, "HSE06, relaxed": 0.09}, "share_of_the_defect's_time_in_r²SCAN": {"100 °C": "0%", "400 °C": "0%"}}, {"site": "O 120 (In2Zn)", "hydrogen": [{"nearest_O_Å": 0.968, "next_O_Å": 2.17, "between_those_O_Å": 2.97, "nearest_O's_metals": "Zn at 1.99 Å (4 O), In at 2.15 Å (5 O)", "Bader_charge_e": 0.56}], "film's_change": {"furthest_move": "O by 0.65 Å", "move_over_0.5_Å": "1 O and 1 Zn", "bonds_broken": "1 In–O and 1 Ga–O", "bonds_made": "1 Ga–O and 2 Zn–O"}, "over_the_lowest_eV": {"r²SCAN": 0.3, "HSE06": 0.36, "DD-PBE0": 0.38, "HISS": 0.51, "HSE06, relaxed": 0.34}, "share_of_the_defect's_time_in_r²SCAN": {"100 °C": "3%", "400 °C": "31%"}}], "lowest_way_across_in_r²SCAN": {"steps": 29, "sites": "O 160 (InZn2), O 153 (In2Zn), O 88 (In2GaZn), O 140 (Zn4), O 155 (Zn3), O 85 (In2Zn2), O 120 (In2Zn), O 150 (In3), O 154 (In2Zn), O 137 (InGa2Zn), O 156 (InGa2Zn), O 83 (GaZn2), O 160 (InZn2)"}, "limiting_steps": [{"step": "the proton moves to another O", "top": "a saddle", "sites": ["GaZn2", "InZn2"], "H_moves_Å": 1.82, "film's_change": {"furthest_move": "O by 0.41 Å"}, "hydrogen": [{"nearest_O_Å": 1.112, "next_O_Å": 1.44, "between_those_O_Å": 2.54, "nearest_O's_metals": "Ga at 1.93 Å (4 O), Zn at 2.10 Å (4 O), Zn at 2.17 Å (4 O)", "Bader_charge_e": 0.62}], "atoms_within_3.5_Å_of_the_moving_H_xyz": "H 0.00 0.00 0.00; O 0.34 0.45 -0.96; O -0.50 -0.80 1.08; Zn 1.45 -1.33 -1.14; Zn -1.51 1.56 -1.08; In 1.36 -1.03 2.21; O 0.23 -2.76 -0.78; Ga 1.42 1.85 -1.74; Zn -0.90 -2.74 0.73; O 2.48 0.79 1.60; O 2.73 -1.40 0.37; O -2.91 0.22 -1.18; In -2.97 -0.51 0.92; O -1.73 2.63 0.54", "imaginary_wavenumber_cm⁻¹": 441, "over_the_lowest_site_eV": {"r²SCAN": 1.4, "HSE06": 1.49, "DD-PBE0": 1.51, "HISS": 1.66, "HSE06, relaxed": 1.48}, "prefactor_from_r²SCAN's_lowest_site_THz": {"100 °C": 3700.0, "200 °C": 1900.0, "300 °C": 1200.0, "400 °C": 930.0}, "share_of_the_network's_resistance_in_r²SCAN": {"100 °C": "30%", "400 °C": "9%"}, "sets_the_barrier_in": ["r²SCAN"]}, {"step": "the proton moves to another O", "top": "a saddle", "sites": ["In2Zn", "InZn3"], "H_moves_Å": 3.16, "film's_change": {"furthest_move": "O by 1.43 Å", "move_over_0.5_Å": "4 O and 2 Zn", "bonds_broken": "2 In–O and 3 Zn–O", "bonds_made": "5 Zn–O"}, "hydrogen": [{"nearest_O_Å": 1.126, "next_O_Å": 1.29, "between_those_O_Å": 2.38, "nearest_O's_metals": "Zn at 1.94 Å (4 O), In at 2.13 Å (6 O), Zn at 2.13 Å (5 O)", "Bader_charge_e": 0.61}], "atoms_within_3.5_Å_of_the_moving_H_xyz": "H 0.00 0.00 0.00; O 1.11 -0.06 0.19; O -1.19 0.49 -0.10; Zn 0.39 1.76 1.03; Zn -1.54 -0.48 1.49; Zn 1.38 -0.41 -1.69; In -2.03 0.14 -1.96; O -0.11 0.23 -2.86; O -0.65 0.80 2.68; O -0.89 -2.46 1.43; O 1.07 -2.48 -1.47; In 2.64 -0.53 1.58; O 1.52 2.42 -1.46; O -1.90 -2.01 -1.91; O 2.11 1.49 2.20; In -0.86 -3.26 -0.66", "imaginary_wavenumber_cm⁻¹": 399, "over_the_lowest_site_eV": {"r²SCAN": 1.51, "HSE06": 1.54, "DD-PBE0": 1.57, "HISS": 1.68, "HSE06, relaxed": 1.54}, "prefactor_from_r²SCAN's_lowest_site_THz": {"100 °C": 13000.0, "200 °C": 7000.0, "300 °C": 4600.0, "400 °C": 3400.0}, "share_of_the_network's_resistance_in_r²SCAN": {"100 °C": "14%", "400 °C": "10%"}}, {"step": "the proton moves to another O", "top": "a saddle", "sites": ["In3", "In2Zn2"], "H_moves_Å": 2.42, "film's_change": {"furthest_move": "O by 0.57 Å", "move_over_0.5_Å": "1 O", "bonds_broken": "1 In–O"}, "hydrogen": [{"nearest_O_Å": 1.192, "next_O_Å": 1.33, "between_those_O_Å": 2.48, "nearest_O's_metals": "In at 2.15 Å (6 O), In at 2.21 Å (6 O), In at 2.38 Å (6 O)", "Bader_charge_e": 0.59}], "atoms_within_3.5_Å_of_the_moving_H_xyz": "H 0.00 0.00 0.00; O 0.94 -0.40 0.61; O -0.71 0.71 -0.87; In 1.70 1.22 -0.69; O -0.88 -2.35 -0.81; In 0.69 -2.53 0.71; O -0.83 0.87 2.56; Zn -2.37 1.55 -0.06; Ga -1.65 -0.73 2.24; Zn -2.46 -1.19 -0.98; O -2.78 -0.25 0.81; Zn -0.17 2.42 1.69; Zn -0.79 0.43 -2.87; O 1.00 2.96 0.09; O 2.62 -0.20 -1.78; O -0.62 -2.25 2.41; Zn 0.49 -2.47 -2.21; O 1.00 1.51 -2.98", "imaginary_wavenumber_cm⁻¹": 1165, "over_the_lowest_site_eV": {"r²SCAN": 1.64, "HSE06": 1.84, "DD-PBE0": 1.9, "HISS": 2.16, "HSE06, relaxed": 1.84}, "prefactor_from_r²SCAN's_lowest_site_THz": {"100 °C": 190000.0, "200 °C": 48000.0, "300 °C": 22000.0, "400 °C": 14000.0}, "share_of_the_network's_resistance_in_r²SCAN": {"100 °C": "4%", "400 °C": "9%"}}, {"step": "the proton moves to another O", "top": "a saddle", "sites": ["In3Zn", "In2GaZn"], "H_moves_Å": 3.11, "film's_change": {"furthest_move": "O by 0.64 Å", "move_over_0.5_Å": "2 O", "bonds_broken": "1 In–O"}, "hydrogen": [{"nearest_O_Å": 1.164, "next_O_Å": 1.26, "between_those_O_Å": 2.42, "nearest_O's_metals": "Ga at 1.91 Å (5 O), Zn at 2.20 Å (5 O), In at 2.25 Å (6 O)", "Bader_charge_e": 0.58}], "atoms_within_3.5_Å_of_the_moving_H_xyz": "H 0.00 0.00 0.00; O 0.19 0.70 0.91; O -0.33 -0.73 -0.98; Ga -1.22 -0.35 1.65; Zn -1.43 1.07 -1.30; In 1.73 -0.77 -1.15; O -2.53 0.61 0.36; Zn 1.32 2.33 -0.04; O 0.23 2.06 -1.70; O 1.38 -2.52 0.29; O -1.53 -2.14 1.40; In -0.79 -2.85 -0.43; O 2.84 0.94 -0.51; O 0.50 -1.05 2.93; In 1.36 1.06 2.80", "imaginary_wavenumber_cm⁻¹": 677, "over_the_lowest_site_eV": {"r²SCAN": 1.48, "HSE06": 1.53, "DD-PBE0": 1.55, "HISS": 1.65, "HSE06, relaxed": 1.53}, "prefactor_from_r²SCAN's_lowest_site_THz": {"100 °C": 1800.0, "200 °C": 1000.0, "300 °C": 700.0, "400 °C": 540.0}, "share_of_the_network's_resistance_in_r²SCAN": {"100 °C": "1%", "400 °C": "3%"}, "sets_the_barrier_in": ["HISS"]}, {"step": "the proton moves to another O", "top": "a saddle", "sites": ["In2GaZn", "In2Zn"], "H_moves_Å": 0.99, "film's_change": {"furthest_move": "O by 0.53 Å", "move_over_0.5_Å": "1 O", "bonds_broken": "1 Zn–O", "bonds_made": "1 In–O"}, "hydrogen": [{"nearest_O_Å": 1.186, "next_O_Å": 1.23, "between_those_O_Å": 2.37, "nearest_O's_metals": "Zn at 1.97 Å (4 O), In at 2.24 Å (6 O), In at 2.41 Å (5 O)", "Bader_charge_e": 0.6}], "atoms_within_3.5_Å_of_the_moving_H_xyz": "H 0.00 0.00 0.00; O -1.14 -0.32 -0.06; O 1.08 0.44 -0.41; In -0.83 1.45 -1.39; In 0.12 -2.37 -0.34; Ga 1.84 -0.10 -2.15; Zn -2.57 -0.02 1.26; Zn 2.66 1.03 0.50; In 0.29 -0.63 2.84; O 0.30 -2.35 1.73; O 1.27 -1.87 -1.96; O -1.09 2.93 0.08; O 0.59 1.06 -3.06", "imaginary_wavenumber_cm⁻¹": 843, "over_the_lowest_site_eV": {"r²SCAN": 1.36, "HSE06": 1.48, "DD-PBE0": 1.52, "HISS": 1.74, "HSE06, relaxed": 1.48}, "prefactor_from_r²SCAN's_lowest_site_THz": {"100 °C": 34000.0, "200 °C": 15000.0, "300 °C": 9400.0, "400 °C": 6800.0}, "share_of_the_network's_resistance_in_r²SCAN": {"100 °C": "3%", "400 °C": "1%"}, "sets_the_barrier_in": ["HSE06", "DD-PBE0", "HSE06, relaxed"]}], "long-range_barrier_eV": {"r²SCAN": 1.4, "HSE06": 1.48, "DD-PBE0": 1.52, "HISS": 1.65, "HSE06, relaxed": 1.48}, "its_range_across_methods": {"eV": 0.25, "percent_of_their_mean": 17}, "that_barrier_plus_the_lowest_site's_formation_energy_eV": {"r²SCAN": 0.04, "HSE06": 0.25, "DD-PBE0": 0.7, "HISS": 0.7, "HSE06, relaxed": 0.3}, "level_(+1/−1)_between_the_lowest_forms,_with_H⁻_alone_at_−1,_from_the_conduction_edge_eV": {"r²SCAN": 1.06, "HSE06": 0.91, "DD-PBE0": 0.49, "HISS": 0.58, "HSE06, relaxed": 0.86}, "that_level_with_the_lower_of_H⁻_and_a_hydroxyl_beside_two_trapped_electrons_eV": {"r²SCAN": 0.74, "HSE06": 0.57, "DD-PBE0": 0.18, "HISS": 0.42, "HSE06, relaxed": 0.51}, "methods_agree_on_that_one's_sign": true, "diffusivity": {"100 °C": {"log10_of_D_in_cm²/s": {"r²SCAN": -17.8, "HSE06": -18.6, "DD-PBE0": -18.9, "HISS": -19.9, "HSE06, relaxed": -18.6}, "range_in_decades": 2.1, "log10_of_D_at_the_edge": "the same", "proton's_over_deuteron's_in_r²SCAN": 2.4}, "200 °C": {"log10_of_D_in_cm²/s": {"r²SCAN": -14.2, "HSE06": -14.7, "DD-PBE0": -14.9, "HISS": -15.6, "HSE06, relaxed": -14.6}, "range_in_decades": 1.5, "log10_of_D_at_the_edge": "the same", "proton's_over_deuteron's_in_r²SCAN": 1.9}, "300 °C": {"log10_of_D_in_cm²/s": {"r²SCAN": -11.9, "HSE06": -12.2, "DD-PBE0": -12.3, "HISS": -12.9, "HSE06, relaxed": -12.2}, "range_in_decades": 1.0, "log10_of_D_at_the_edge": "the same", "proton's_over_deuteron's_in_r²SCAN": 1.7}, "400 °C": {"log10_of_D_in_cm²/s": {"r²SCAN": -10.4, "HSE06": -10.6, "DD-PBE0": -10.6, "HISS": -11.0, "HSE06, relaxed": -10.6}, "range_in_decades": 0.6, "log10_of_D_at_the_edge": "the same", "proton's_over_deuteron's_in_r²SCAN": 1.5}}, "Arrhenius_fit_of_D": {"activation_energy_eV": {"r²SCAN": 1.24, "HSE06": 1.34, "DD-PBE0": 1.37, "HISS": 1.48, "HSE06, relaxed": 1.33}, "log10_of_D0_in_cm²/s": {"r²SCAN": -1.0, "HSE06": -0.5, "DD-PBE0": -0.3, "HISS": 0.2, "HSE06, relaxed": -0.5}}, "notes": ["The defect was undone at 93 minima of charge +1, and gains of up to 0.27 eV were added back at 1 of all 449.", "The last stage ended with some hops still worth trying."], "run_times": ["rough r²SCAN relaxations of a search, in our DFT code, 88 runs (162 atoms): 7 to 24 s each on one H200.", "rough r²SCAN searches for saddles, from guesses or nudged elastic bands, with their descents, in our DFT code, 132 runs (163 atoms): 28 to 121 s each on one H200.", "rough r²SCAN searches for saddles, from guesses or nudged elastic bands, with their descents, in our DFT code, 24 runs (163 atoms): 64 to 826 s each on 8 vCPUs (AMD EPYC, Intel Xeon).", "rough r²SCAN relaxations of a search, in our DFT code, 10 runs (162 atoms): 36 to 172 s each on 8 vCPUs (AMD EPYC, Intel Xeon).", "rough r²SCAN nudged elastic bands with twice the images, and their saddles and descents, in our DFT code (163 atoms): 595 s on 8 vCPUs (Intel Xeon).", "rough r²SCAN relaxations of a search, in our DFT code (162 atoms): 27 s on one H100.", "r²SCAN relaxation and single point, in our DFT code, 7 runs (163 atoms): 12 to 22 s each on one H200.", "single points in HSE06, DD-PBE0, HISS, with the search for lower states, in our DFT code, 18 runs (163 atoms): 36 to 56 s each on one H200.", "HSE06 relaxation and single point, in our DFT code, 7 runs (163 atoms): 20 to 26 s each on one H200.", "the whole cell's rough r²SCAN force constants, by finite differences, in our DFT code, 18 runs (163 atoms): 116 to 226 s each on one H200.", "r²SCAN saddle search and single point, in our DFT code, 11 runs (163 atoms): 13 to 18 s each on one H200.", "HSE06 saddle search and single point, in our DFT code, 11 runs (163 atoms): 26 to 37 s each on one H200.", "the molecule H₂ in each method, in our DFT code (2 atoms): 43 s on one H200.", "r²SCAN relaxation and single point, in our DFT code (163 atoms): 263 s on 8 vCPUs (Intel Xeon).", "single points in HSE06, DD-PBE0, HISS, with the search for lower states, in our DFT code, 9 runs (162 to 163 atoms): 38 to 74 s each on one H100.", "HSE06 relaxation and single point, in our DFT code, 2 runs (163 atoms): 23 to 37 s each on one H100.", "the whole cell's rough r²SCAN force constants, by finite differences, in our DFT code, 7 runs (163 atoms): 130 to 158 s each on one H100.", "r²SCAN saddle search and single point, in our DFT code, 5 runs (163 atoms): 176 to 399 s each on 8 vCPUs (AMD EPYC, Intel Xeon).", "HSE06 saddle search and single point, in our DFT code, 5 runs (163 atoms): 30 to 36 s each on one H100.", "r²SCAN relaxation and single point, in our DFT code, 3 runs (162 to 163 atoms): 13 to 21 s each on one H100."]}